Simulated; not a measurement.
{"material": "amorphous Ge₂₅Si₁₃Te₅₂Se₁₀", "family": "selector and phase-change alloys", "design": {"base": "Te", "second": "Se", "second_percent": 10, "third": "Si", "third_percent": 13, "fourth": "Ge", "fourth_percent": 25}, "nominal_atomic_percent": {"Ge": 25.0, "Se": 10.0, "Si": 13.0, "Te": 52.0}, "method": "A learned potential (a NEP) cooled 6 melts of about 100 atoms (starting temperature 1200 K) at 0.7 K/ps, under 0.3 GPa, and another, PET-MAD, annealed them. r²SCAN+rVV10 then relaxed each glass's atoms and volume at 0 K. The melts were cooled under a load, which was chosen to bring six trial glasses near their measured densities. So fast a quench leaves more disorder than a real glass has, and the composition may really crystallise or unmix. The cells were relaxed in r²SCAN+rVV10 at one k-point, without spin, first by VASP and then more tightly by our DFT code, which moved a cell's atoms by up to 0.62 Å. The density, the neighbours, the spectrum and HSE06's levels are our DFT code's, of the cells as it left them. The moduli, the formation energy and any dielectric constant are VASP's, of the cells as VASP had left them. A cell counts as relaxed if no force is over 0.15 eV/Å. A learned potential proposes how the ions follow a strain or a field, and directions in which it slides are pinned. That can leave one cell's modulus a fifth too high. The moduli are Voigt's averages, an upper bound. Neighbours are counted within 0.4 Å of the sum of their covalent radii but not across four-membered rings, and their means are over the atoms. The mean bond length averages each kind of bond's median. The formation energy is from the elements' crystals and molecules, whose runs had their own cutoff and k-meshes, with no correction. The electrons' responses are plain r²SCAN's. The spectrum is our DFT code's, of independent electrons on a 2×2×2 mesh, with the empty bands raised by HSE06's shift. Tauc's line is fitted where α is 100,000 to 400,000 per cm. The index is at 1550 nm, from that spectrum alone. The index leaves out the defects' absorption, below the Tauc gap or under 0.25 eV in r²SCAN. From that cut up to the foot of the range of Tauc's fit, or to 0.2 eV above the cut if that is higher, ε₂ is capped by a curve of Tauc's form, (1 − cut/E)², which is scaled to meet the spectrum there, so that ε₂ falls to zero with no step. That shape is a choice. The index's standard error holds the cut and the cap still. A nearly gapless cell's index can be a fifth from the others'. The gap between a cell's HSE06 levels is left out where its gap at Γ in r²SCAN+rVV10 is under 0.25 eV, as such a cell may have a lower state with spin. In plain r²SCAN the mean gap of the cells whose HSE06 gaps are given is 0.62 eV at Γ, but 0.53 eV on the spectrum's mesh, so a gap at Γ can overstate a cell's band gap.", "check_against_measurements": {"summary": "Against measurements on chalcogenide films and glasses, this method's mean error, and its root-mean-square error in a change, were: density 3% low and 4% (32 cases, and 1 with no value); Young's modulus 14% low and 20% (32 cases); index 7% high and 11% (18 cases); dielectric constant κ 4% high and 24% (8 cases, and 2 with no value); Tauc gap 22% low and 29% (27 cases). Over amorphous materials of all sorts, they were 1% high and 2% for 50 bond lengths, and 1% high and 13% for 53 coordination numbers. Between like materials the Tauc gap did no better than predicting no change. There were too few cases to judge dielectric constant κ. No formation energy or thermal conductivity was compared. The check didn't have the cap on the spectrum, or our DFT code's relaxation, spectra and levels, so the errors with those are untested.", "properties": {"density": {"bar": "met", "least_change_taken_as_resolved": "10%"}, "Young's modulus": {"bar": "missed, with an error in a change of 20%, against a bar of 13% and 44% for predicting no change", "least_change_taken_as_resolved": "22%"}, "refractive index": {"bar": "missed, with an error in a change of 11%, against a bar of 3.5% and 22% for predicting no change", "least_change_taken_as_resolved": "13%"}, "mean bond length": {"bar": "missed, with an error in a change of 2.7% among films, against a bar of 2% and 22% for predicting no change", "least_change_taken_as_resolved": "4%"}, "mean coordination number": {"bar": "missed, with an error in a change of 13% (15% among films), against a bar of 10% and 69% for predicting no change", "least_change_taken_as_resolved": "17%"}}, "failed": {"Tauc gap, between like materials": "an error in a change of 29%, against a bar of 9% and 24% for predicting no change"}}, "density_g_per_cm3": {"mean": 4.844, "standard_error": 0.038, "cells": 6}, "youngs_modulus_gpa": null, "refractive_index": {"mean": 3.47, "standard_error": 0.072, "cells": 6}, "static_dielectric_constant": {"mean": 15.812, "standard_error": 1.326, "cells": 3}, "tauc_gap_ev": {"mean": 0.811, "standard_error": 0.053, "cells": 6}, "mean_coordination": {"mean": 2.737, "standard_error": 0.003, "cells": 6}, "mean_bond_length_angstrom": {"mean": 2.578, "standard_error": 0.013, "cells": 6}, "formation_energy_ev_per_atom": {"mean": -0.013, "standard_error": 0.003, "cells": 6}, "reuss_lower_bound_on_youngs_modulus_gpa": null, "neighbours": {"Ge": {"Ge": {"number": 0.4, "median_distance_angstrom": 2.519}, "Se": {"number": 0.267, "median_distance_angstrom": 2.414}, "Si": {"number": 0.067, "median_distance_angstrom": 2.434}, "Te": {"number": 2.76, "median_distance_angstrom": 2.666}}, "Se": {"Ge": {"number": 0.667, "median_distance_angstrom": 2.414}, "Si": {"number": 1.367, "median_distance_angstrom": 2.293}}, "Si": {"Ge": {"number": 0.128, "median_distance_angstrom": 2.434}, "Se": {"number": 1.051, "median_distance_angstrom": 2.293}, "Si": {"number": 0.359, "median_distance_angstrom": 2.364}, "Te": {"number": 2.462, "median_distance_angstrom": 2.532}}, "Te": {"Ge": {"number": 1.327, "median_distance_angstrom": 2.666}, "Si": {"number": 0.615, "median_distance_angstrom": 2.532}, "Te": {"number": 0.25, "median_distance_angstrom": 2.801}}}, "spectrum": {"note": "Near and below the gap it includes the defect states that so fast a quench leaves. There one cell's transition can dominate, and so coarse a mesh can exaggerate it.", "photon_energy_ev": [0.3, 0.8, 1.3, 1.8, 2.3, 2.8, 3.3, 3.8], "epsilon_2": [0.0, 0.773, 3.511, 6.304, 8.443, 9.77, 10.677, 11.237]}, "each_cells_hse06_gap_between_levels_at_gamma_ev": [0.853, 0.89, null, 0.816, 1.053, 1.003], "hse06_shift_of_the_spectrum_ev": 0.343, "each_cells_refractive_index": [3.374, 3.276, 3.64, 3.605, 3.273, 3.628], "notes_on_the_results": {"why_null": "Values of youngs_modulus_gpa and reuss_lower_bound_on_youngs_modulus_gpa that aren't known to be sound are left out.", "remarks": ["Cell 3 gave no response to a field. As VASP had left it, its gap in r²SCAN is under 0.25 eV, which is too narrow for a finite field.", "HSE06's highest filled and lowest empty levels at Γ may be a defect's.", "HSE06's shift is how much further apart it puts the six levels on each side of the gap, on average, than r²SCAN does.", "Tauc's line is fitted to the cells' mean r²SCAN spectrum of independent electrons, raised by HSE06's shift, where α is 100,000 to 400,000 cm⁻¹.", "The cells that have a spectrum have a mean density of 4.844 g/cm³.", "The index depends on the place and the shape of its cut. With a linear ramp from 0.2 eV below the cut to 0.2 eV above it, in place of the cap, it would be 3.528."]}, "run_times": ["melt and quench on a learned NEP in LAMMPS, and an anneal on PET-MAD-S 1.6, 6 runs (100 atoms): 1,000 to 1,159 s each on 4 vCPUs (AMD EPYC).", "r²SCAN+rVV10 relaxation in our DFT code, 6 runs (100 atoms): 77 to 283 s each on 8 vCPUs (AMD EPYC).", "r²SCAN optical spectrum and HSE06 levels in our DFT code, 6 runs (100 atoms): 133 to 535 s each on 16 vCPUs (AMD EPYC, Intel Xeon)."]}